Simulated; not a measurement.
{"formula": "OsBe3", "space_group": "I4/mmm", "property": "relaxed structure and formation energy", "method": {"name": "r²SCAN", "program": "dft", "known_error": "On alloys and other crystals with few anions or none in our tests, it missed measured formation enthalpies by 0.05 eV per atom and volumes by 1.5% on average. Its competing phases and elements may have used any of our builds. Put on one zero, their energies agreed within 0.13 meV per atom in nine of ten, but about one magnetic run in fifty ended in another state."}, "notes": ["A learned potential took the relaxation's first steps, and DFT finished it. No distortion of lower symmetry was looked for, except any that an order of spins or orbitals brings, so the crystal may be unstable against one.", "The values with spin–orbit coupling rest on a further run, with no atom moved. All the others leave it out.", "The hull is built from a list of measured and predicted phases of these elements, in the same method. Most of those were relaxed by a learned potential and then loosely by DFT, which in a few left the potential's cell as it was.", "In our tests the cohesive energies of 22 transition metals missed by 0.4 eV per atom on average, and a compound carries its elements' errors in proportion.", "A label such as Be1 counts that element's sites, in the structure's order.", "The formation energy is relative to hcp Os and hcp Be.", "In an intermetallic compound, boride, carbide or silicide of a transition metal, the gap in r²SCAN can be too wide as well as too narrow."], "caution": "Some of these results are doubtful; see the notes after them.", "values": {"formation_energy_eV_per_atom": -0.325, "energy_above_hull_meV_per_atom": 8, "cohesive_energy_eV_per_atom": 5.2, "band_gap_eV": 0.07, "gap_is_direct": false, "least_direct_gap_eV": 1.15, "density_g_per_cm3": 9.54, "volume_Å3_per_atom": 9.46, "magnetic_order": "none", "formation_energy_with_spin_orbit_eV_per_atom": -0.316, "band_gap_with_spin_orbit_eV": 0.17, "least_direct_gap_with_spin_orbit_eV": 1.2, "dimensions_of_bonding": 3, "is_polar": false, "nearest_neighbours_Å": {"Be–Be": 2.25, "Os–Be": 2.25}, "neighbours": {"Os": "12 Be (4 at 2.25 and 8 at 2.46 Å) [cuboctahedron]", "Be1": "4 Os at 2.25 Å and 8 Be at 2.46 Å [cuboctahedron]", "Be2": "8 Be (4 at 2.25 and 4 at 2.46 Å) and 4 Os at 2.46 Å [cuboctahedron]"}, "shortest_distances_of_other_pairs_Å": {"Os–Os": 3.18}, "lowest_mixture_of_other_formulas": [{"formula": "Os2Be7", "space_group": "Fmmm", "share_of_atoms": 0.844, "formation_energy_eV_per_atom": -0.298, "structure_is_by_analogy": true}, {"formula": "Os2Be3", "space_group": "P4/mbm", "share_of_atoms": 0.156, "formation_energy_eV_per_atom": -0.323, "structure_is_from": "Alexandria"}], "energy_above_that_mixture_meV_per_atom": -23}, "structure": {"cell": {"a": 3.175, "c": 7.505}, "sites": [["Os", "2a", 0, 0, 0], ["Be", "2b", 0, 0, 0.5], ["Be", "4d", 0, 0.5, 0.25]], "relaxed_in": "r²SCAN", "before_relaxation": {"source": "a calculated one, made by putting other elements into a structure from the Materials Project or the Crystallography Open Database and relaxing it with the learned potential PET-OMat", "space_group": "I4/mmm", "cell": {"a": 3.193, "c": 7.526}, "sites": [["Os", "2a", 0, 0, 0], ["Be", "2b", 0, 0, 0.5], ["Be", "4d", 0, 0.5, 0.25]]}}, "notes_on_the_results": {"notes": ["With a gap as narrow as this crystal's, r²SCAN can put the wrong valley lowest, as it does in Ge.", "The crystal lies 8 meV per atom above another structure of this formula, one from our own calculations in space group Pmmn. That structure has a formation energy of −0.333 eV per atom and 9.3 Å³ per atom, and is listed with 8 atoms in its primitive cell. On its own mesh of k-points, that structure's gap is zero in r²SCAN.", "The relaxed crystal is itself among the listed phases, one built by analogy with a form of RuBe₃.", "No moments survive from a start with parallel spins.", "The band gap is indirect, from a point near k = (0.21, 0.21, 0) to a point near k = (0.24, 0, 1). The least direct gap lies at a point near k = (0.5, 0.2, 0.5). Here k is in the reciprocal axes of the conventional cell."]}, "run_times": {"relaxation_and_ground_state": ["r²SCAN single point, 6 runs (4 atoms): from 4 s (1,152 k-points) to 5 s (288 k-points) on 4 vCPUs (AMD EPYC), summing to 26 s.", "r²SCAN relaxation (4 atoms, 512 k-points, 6 steps): 4 s on 4 vCPUs (AMD EPYC).", "r²SCAN single point with band energies, 3 runs (4 atoms, 576 k-points): from 3 s (bands at 17 k-points) to 5 s (bands at 286 k-points) on 4 vCPUs (AMD EPYC), summing to 12 s.", "r²SCAN+SOC single point with band energies, 2 runs (4 atoms, 288 k-points): 6 s (bands at 13 k-points) and 6 s (with a search for the band edges over many further k-points) on 4 vCPUs (AMD EPYC).", "Together these used 3.6 vCPU-minutes."]}}